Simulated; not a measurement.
{"formula": "Ag2SiF7", "space_group": "C2/c", "property": "magnetic ground state among collinear orders", "method": {"name": "r²SCAN+rVV10", "program": "dft", "known_error": "On insulators without a U in our tests, it told rightly whether a magnet has a net moment or is an antiferromagnet in 124 of 135, missed measured ordered moments by 0.4 μB on average, and gave an order to 9 of 22 that really have none. Its competing phases and elements may have used any of our builds. Put on one zero, their energies agreed within 0.13 meV per atom in nine of ten, but about one magnetic run in fifty ended in another state."}, "notes": ["The moments are spins alone, and a site's is that within a sphere whose radius is about 0.4 of its atom's shortest bond."], "caution": "Some of these results are doubtful; see the notes after them.", "structure": {"cell": {"a": 11.412, "b": 7.179, "c": 7.616, "beta": 129.75}, "sites": [["Ag", "8f", 0.1943, 0.1586, 0.3079], ["Si", "4e", 0, 0.7374, 0.25], ["F", "4e", 0, 0.2461, 0.25], ["F", "8f", 0.1029, 0.086, 0.9497], ["F", "8f", 0.106, 0.4196, 0.956], ["F", "8f", 0.1215, 0.2493, 0.6954]], "relaxed_in": "r²SCAN+rVV10", "starting_structure": "a calculated one from the Alexandria database"}, "values": {"magnetic_order": "antiferromagnetic", "kind_of_order_is_decided_in_this_method": true, "net_moment_μB_per_formula_unit": 0.0, "site_moments_μB": {"Ag": [0.26, -0.26]}, "list_of_orders": [{"order": "the ground state's order (spins opposed in all of the Ag–Ag pairs at 3.93 Å, none at 4.09 Å and none at 4.44 Å)", "energy_meV_per_magnetic_atom": -8.4}, {"order": "spins opposed in all of the Ag–Ag pairs at 3.93 Å, all at 4.09 Å and all at 4.44 Å", "energy_meV_per_magnetic_atom": -6.9}, {"order": "parallel spins", "energy_meV_per_magnetic_atom": 0}, {"order": "spins opposed in none of the Ag–Ag pairs at 3.93 Å, all at 4.09 Å and all at 4.44 Å", "energy_meV_per_magnetic_atom": 0.9}]}, "ground_state": {"method": "r²SCAN+rVV10", "program": "dft", "energy_above_hull_meV_per_atom": 74}, "notes_on_the_results": {"notes": ["By their coarse meshes of k-points, the list's energies can be several meV off.", "The crystal's strongest bonds, judged by their lengths, formed layers before its relaxation, and now form a three-dimensional network.", "Spins are parallel out to 2.67 Å, and opposed in all of the Ag–Ag pairs at 3.93 Å and in none at 4.09 Å. The spins form (100) layers 1.0 to 3.4 Å apart, two up and two down. The pairs that F bridges at over 140° are Ag–F–Ag at 3.93 Å (145°), all opposed.", "This is the lowest state found from 21 collinear starts. The list's distances and energies, per Ag, are from rougher runs with fewer k-points, on one structure close to the final one. With the two compared states relaxed and with the full k-points, this state lies 25 meV per Ag below the state without moments.", "In r²SCAN+rVV10, a gap as narrow as this crystal's is often half the real one, or less."]}}